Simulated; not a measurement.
{"formula": "K2LiAlH6", "space_group": "R-3m", "property": "spin–orbit splittings at the band edges", "method": {"name": "r²SCAN with spin–orbit coupling", "program": "dft", "known_error": "In our tests on 11 semiconductors with no atom heavier than tellurium, r²SCAN's split-off energies were typically 5% under the measured ones (in Carrier and Wei, arXiv:cond-mat/0403409), while its gaps are usually too narrow, and its spin splittings have had only one test against measurement (Sakano et al., arXiv:1205.3005)."}, "notes": ["The bands, and so the gap, were made self-consistent with spin–orbit coupling, with no atom moved.", "The crystal has an inversion, which with time reversal keeps every level twofold, so no band's spins are split.", "Coordinates of k are in the reciprocal axes of the conventional cell.", "The remaining notes are on the crystal's structure and ground state.", "The gap in r²SCAN is typically 20 to 30% too narrow, by our tests."], "structure": {"cell": {"a": 5.564, "c": 27.142}, "sites": [["K", "6c", 0, 0, 0.127], ["K", "6c", 0, 0, 0.2863], ["Li", "6c", 0, 0, 0.4075], ["Al", "3a", 0, 0, 0], ["Al", "3b", 0, 0, 0.5], ["H", "18h", 0.1445, 0.8555, 0.4608], ["H", "18h", 0.1512, 0.8488, 0.0372]], "relaxed_in": "r²SCAN", "starting_structure": "a calculated one from the Materials Project"}, "values": {"r²SCAN_gap_without_the_coupling_eV": 3.26, "r²SCAN_gap_with_the_coupling_eV": 3.26, "valence_top_at": "zone-boundary point k = (0, 0.5, 1)", "conduction_bottom_at": "Γ", "valence_spin_splitting_meV": 0, "valence_spin_splitting_coefficient_α_eV_Å": 0, "conduction_spin_splitting_meV": 0, "conduction_spin_splitting_coefficient_α_eV_Å": 0}, "ground_state": {"method": "r²SCAN", "program": "dft", "energy_above_hull_meV_per_atom": 0, "magnetic_order": "none"}, "notes_on_the_results": {"notes": ["Without the coupling, neither edge is a threefold level that lies clear of the other bands, so no split-off energy is given."]}, "run_times": {"this_property": ["r²SCAN+SOC single point with band energies (20 atoms, 32 k-points, with a search for the band edges over many further k-points): 4 s on 16 vCPUs (AMD EPYC)."]}}